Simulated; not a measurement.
{"fragment": "CoCl", "formula": "CoCl", "covered_by": "N(CH3)2*, 4 in the cell, or 3.6 a nm²", "face": "CoSi₂(111)", "about": "Part of a network of reactions for the thermal atomic layer deposition of CoSi2 on itself. The slab was cut from the crystal at rev-vdW-DF2's lattice (a = 5.349 Å), and is 10.7 Å thick, with its lowest 50% of atoms held and Si outermost. In rev-vdW-DF2 it had the lowest surface energy of 18 endings of 9 low-index faces that aren't polar, each in its smallest cell, at chemical potentials midway between those of the film's equilibria with its two neighbouring solids. In rev-vdW-DF2's tests of this slab with Cl, CO and an adatom, a finer k-mesh than the energies' moved an energy of adsorption by up to 0.02 eV (1.6%), a wider cell (where the site was the same) by 0.01 eV (1.2%), and more held layers by 0.09 eV (7.5%), where the percentages are of those energies' mean size.", "method": "Plane-wave PAW DFT in our DFT code. rev-vdW-DF2 made the structures and vibrations, from starts that learned potentials proposed, and r²SCAN+rVV10, optB88-vdW and RPBE are single points on those structures. optB88-vdW is close kin to rev-vdW-DF2, so their agreement shows little. RPBE has no dispersion, so it binds large fragments too weakly, to the slab and to each other. A star marks what is adsorbed. Energies are electronic, with no zero-point energy unless they say so. PET-MAD ran with D3 dispersion. The slab is Co36Si72, with its lowest 54 atoms held, in a cell of 1.12 nm² by 27.5 Å, with a dipole correction. Its k-mesh is 2×2 shifted for structures and 3×3 shifted for energies, which are extrapolated from a Gaussian smearing of 0.2 eV. Each energy had a search for lower electronic states. rev-vdW-DF2's also tested for a magnet, and the other methods have spin only where it found one. In a bond or a structure the slab's atoms are marked (s) and the layer's (l), and z is from the slab's highest atom under the layer alone. Atoms count as bonded within 1.22 times the sum of their covalent radii plus 0.1 Å, and hollows of different stacking aren't told apart. Wavenumbers are with the slab held still, so by the reduced mass the stretch of a bond to one of its atoms is too low, by up to about half where that atom is much the lighter. The layer is held still too, so the stretch of a heavy atom's bond to one of its light atoms can be several times too low. The layer's copies are spectators, and whatever the equation names is added to them. Every structure has that same count, which stay whole on the slab but are arranged anew, and its energy is taken against the layer alone, as its own search arranged it, which needn't be the lowest way. What is added can squeeze the spectators into the rest of a small cell, which can cost more than on a wide face at this coverage. Only a metal atom that is added, bare or in a complex, may bond to spectators, and not if one of its ligands is their like. Any other bond to one counts as another species, and so as another step. Whether such a layer would form, or last at a process's temperature, isn't tested here.", "the_layer_alone_in_rev-vdW-DF2": {"copies_by_their_bonds": {"N to 1 Co and 1 Si": 4}}, "known_errors": ["Against 9 binding energies of H, O and small molecules on Ru, Rh and Ir, derived from measurements, the mean absolute error was 0.33 eV (29% of the mean size) in rev-vdW-DF2, 0.49 (43%) in r²SCAN+rVV10, 0.33 (29%) in optB88-vdW and 0.29 (25%) in RPBE. In rev-vdW-DF2, all of them were too strong. RPBE's error is mostly that of NH₃ and two alkanes, which it binds too weakly or not at all. In rev-vdW-DF2, 7 differences between them of over 0.2 eV (0.61 on average) were 25% off, and 100% had the right sign. So rev-vdW-DF2 missed our pass mark (0.2 eV and 25%, with differences under 50% off and 85% right in sign). Trends between faces are barely tested. No measured case had a halogen, a precursor or a large ligand, or was on Mo or a compound.", "In all 26 whole reactions that were checked against tabulated enthalpies (of metal halides, carbonyls and RuO₄), all four methods put the way from the gaseous precursor to the film too far uphill, by a mean 1.6 to 1.9 eV a molecule (47% to 57% of the mean size). Their spread doesn't show this error, and how it's shared among the steps is unknown.", "That check is of clean faces. Among spectators only two values were checked, water's binding among O on Ru and CO's barrier to burning among O on Rh (with 0.44 of a layer, against the measured 0.5), and the mean absolute error was 0.18 eV (20% of the mean size) in rev-vdW-DF2, 0.33 (37%) in r²SCAN+rVV10, 0.18 (21%) in optB88-vdW and 0.27 (30%) in RPBE. These are too few for a pass.", "A lower arrangement may exist. A fragment that is no step's reactant has seldom had such a start.", "Of 161 random states and tops on covered faces, a search twice as long from another seed found one lower by over 0.1 eV for 29 (18%), by 1.12 eV at most, and only a higher one for 25. It found one for 1 of the 2 that had none.", "In 14 random cases with no spin in the narrower cells, VASP's r²SCAN+rVV10 gave the saddles' heights over their two ends within 0.008 eV of this program's on average (1.0% of their mean size), and 0.04 eV at worst."], "search": "The learned potential PET-MAD relaxed 65 starts, and then 32 changes to the lowest. Some were set aside, as a spectator broke up (4 starts). Another learned potential relaxed the lowest again. DFT relaxed 4 of the proposed structures.", "reaction": "Co(solid) + HCl(g) → CoCl* + 0.5 H2(g)", "its_energy_eV": {"covered": {"rev-vdW-DF2": -1.51, "r²SCAN+rVV10": -1.54, "optB88-vdW": -1.58, "RPBE": -1.03, "range": "0.55 eV, 39% of their mean size (0.07 eV without RPBE)", "signs": "agree"}, "clean": {"rev-vdW-DF2": -1.17, "r²SCAN+rVV10": -1.05, "optB88-vdW": -1.18, "RPBE": -0.95}}, "rise_from_the_clean_face_eV": {"rev-vdW-DF2": -0.34, "r²SCAN+rVV10": -0.49, "optB88-vdW": -0.4, "RPBE": -0.08, "range": "0.41 eV, 125% of their mean size (0.15 eV without RPBE)", "signs": "agree"}, "in_rev-vdW-DF2": {"bonded": "Co to 3 Co and 4 Si", "bonded_on_the_clean_face": "Co to 3 Co and 4 Si; Cl to 1 Si", "bonds_to_the_slab_Å": {"Co1–Si(s)": [2.27, 2.28, 2.3, 2.35], "Co1–Co(s)": [2.57, 2.65, 2.68]}, "own_bonds_Å": {"Co1–Cl2": 2.19}, "bader_charge_e": -0.59, "bader_charges_e": {"Co1": 0.0, "Cl2": -0.59}, "work_function_eV": {"the_layer_alone": 3.21, "with_it": 3.92}, "moment_of_the_cell_μB": 0.89, "wavenumbers_cm-1": "64 104 144 181 219 322", "to_the_nearest_spectators_Å": ["Cl2–H(l) 2.69", "Cl2–H(l) 2.78", "Cl2–H(l) 3.32"], "structure_Å": "Co1 0.00 0.00 0.76; Cl2 -0.09 0.01 2.95; Si(s) 0.03 -0.04 -1.58; Co(s) -1.93 -1.07 -0.76; Co(s) 1.89 -1.10 -0.58; Co(s) -0.11 2.15 -0.79; Si(s) -0.08 -2.13 -0.04; Si(s) -1.89 1.05 0.09; Si(s) 1.82 1.17 -0.02; H(l) 1.46 -2.19 2.77; H(l) -1.71 2.27 2.97; H(l) -0.59 -3.26 2.64"}, "run_times": ["a search for a fragment's layers with the learned potential PET-MAD (189 atoms): 5,840 s on 16 vCPUs (AMD EPYC).", "anneals by molecular dynamics, and relaxations with a learned potential, and not DFT (144 atoms): 57 s on one shared H100.", "relaxations with a learned potential, and not DFT, 2 runs (144 to 146 atoms): 1 to 3 s each on one shared H100.", "rev-vdW-DF2 relaxation of a slab in our DFT code, 9 runs (144 to 146 atoms): 57 to 253 s each on 16 vCPUs (AMD EPYC, Intel Xeon).", "rev-vdW-DF2 single point on a slab in our DFT code, with a search for lower electronic states, 3 runs (144 atoms): 56 to 541 s each on 16 vCPUs (Intel Xeon).", "a search for a fragment's poses with the learned potential PET-MAD (110 atoms): 263 s on 16 vCPUs (AMD EPYC).", "a search for a fragment's poses among spectators with the learned potential PET-MAD (146 atoms): 519 s on 16 vCPUs (AMD EPYC).", "r²SCAN+rVV10 single point on a slab in our DFT code, with a search for lower electronic states (144 atoms): 201 s on 16 vCPUs (AMD EPYC).", "optB88-vdW single point on a slab in our DFT code, with a search for lower electronic states (144 atoms): 70 s on 16 vCPUs (AMD EPYC).", "RPBE single point on a slab in our DFT code, with a search for lower electronic states (144 atoms): 48 s on 16 vCPUs (AMD EPYC).", "rev-vdW-DF2 single point on a slab in our DFT code, with a search for lower electronic states (146 atoms): 328 s on 32 vCPUs (Intel Xeon).", "rev-vdW-DF2 force constants of an adsorbate by finite differences in our DFT code (146 atoms): 448 s on 16 vCPUs (AMD EPYC).", "r²SCAN+rVV10 single point on a slab in our DFT code, with a search for lower electronic states (146 atoms): 801 s on 32 vCPUs (Intel Xeon).", "optB88-vdW single point on a slab in our DFT code, with a search for lower electronic states (146 atoms): 196 s on 32 vCPUs (AMD EPYC).", "RPBE single point on a slab in our DFT code, with a search for lower electronic states (146 atoms): 125 s on 32 vCPUs (AMD EPYC)."]}